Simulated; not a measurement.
{"formula": "CrPuO4(OH)2", "space_group": "P-1", "property": "relaxed structure and formation energy", "method": {"name": "r²SCAN", "program": "dft", "known_error": "On compounds of Pa to Cm in our tests, with or without rVV10, it missed over 50 measured formation enthalpies by 0.07 to 0.08 eV per atom and 147 volumes by 2.2% on average."}, "notes": ["A learned potential took the relaxation's first steps, and DFT finished it. No distortion of lower symmetry was looked for, except any that an order of spins or orbitals brings, so the crystal may be unstable against one.", "The values with spin–orbit coupling rest on a further run, with no atom moved and the spins started along c. All the others leave it out. With Pa to Cm we haven't tested the coupling's effect on the formation energy against measurement, and it can differ much between functionals and between programs.", "The hull is built from a list of measured and predicted phases of these elements, in the same method. Most of those were relaxed by a learned potential and then loosely by DFT, which in a few left the potential's cell as it was.", "In our tests the cohesive energies of 22 transition metals missed by 0.4 eV per atom on average, and a compound carries its elements' errors in proportion.", "In our tests the cohesive energies of Th to Cm missed by up to 1 eV per atom.", "The density takes Pu's mass number as 244.", "The formation energy leaves out zero-point energy, which matters with so much hydrogen.", "A label such as O1 counts that element's sites, in the structure's order.", "Our list of phases has no other structure of this formula, so none was compared.", "A partly filled 5f shell has several states in r²SCAN, and a calculation can end in one that is up to 0.1 eV per atom above the lowest, with another gap and another ranking of the magnetic orders.", "The moments on plutonium are the spins alone, without the orbital moment, which opposes the spin and is usually as large or larger. The real moments on plutonium, and their order, may be quite different, or they may vanish.", "Plutonium has no stable isotope, so this crystal is radioactive.", "r²SCAN can choose the wrong magnetic order, or give one to a crystal that really has none."], "values": {"formation_energy_eV_per_atom": -1.925, "energy_above_hull_meV_per_atom": 148, "cohesive_energy_eV_per_atom": 4.77, "band_gap_eV": 0.14, "gap_is_direct": false, "least_direct_gap_eV": 0.27, "density_g_per_cm3": 6.34, "volume_Å3_per_atom": 10.32, "magnetic_order": "ferromagnetic", "kind_of_order_is_decided_in_this_method": true, "net_moment_μB_per_formula_unit": 4.0, "formation_energy_with_spin_orbit_eV_per_atom": -1.977, "band_gap_with_spin_orbit_eV": 0.13, "dimensions_of_bonding": 3, "is_polar": false, "nearest_neighbours_Å": {"O–H": 0.97, "Pu–O": 1.9, "Cr–O": 1.92}, "neighbours": {"Cr": "6 O (2 at 1.92, 2 at 1.95 and 2 at 1.96 Å) [CrO₆ octahedron]", "Pu": "6 O (2 at 1.90, 2 at 1.93 and 2 at 2.29 Å) [PuO₆ octahedron, uneven bonds]", "O1": "1 H at 0.97 Å, 1 Cr at 1.95 Å and 1 Pu at 2.29 Å", "O2": "1 Pu at 1.90 Å and 1 Cr at 1.96 Å", "O3": "1 Cr at 1.92 Å and 1 Pu at 1.93 Å", "H": "1 O at 0.97 Å, facing 1 O at 2.33 Å (O–H···O 136°)"}, "shortest_distances_of_other_pairs_Å": {"Cr–Pu": 3.62}, "lowest_mixture_of_other_formulas": [{"formula": "H2O", "space_group": "Cmc2_1", "share_of_atoms": 0.3, "formation_energy_eV_per_atom": -1.045, "structure_is_from": "the Materials Project"}, {"formula": "CrPuO6", "space_group": "P-1", "share_of_atoms": 0.3, "formation_energy_eV_per_atom": -2.231, "structure_is_from": "our own calculations"}, {"formula": "Cr5O12", "space_group": "Pbcn", "share_of_atoms": 0.212, "formation_energy_eV_per_atom": -1.969, "structure_is_from": "the Materials Project"}, {"formula": "PuO2", "space_group": "Fm-3m", "share_of_atoms": 0.188, "formation_energy_eV_per_atom": -3.581, "structure_is_from": "the Materials Project"}], "energy_above_that_mixture_meV_per_atom": 148}, "structure": {"cell": {"a": 4.89, "b": 5.089, "c": 5.362, "alpha": 63, "beta": 89.74, "gamma": 63.64}, "sites": [["Cr", "1a", 0, 0, 0], ["Pu", "1f", 0.5, 0, 0.5], ["O", "2i", 0.0782, 0.5367, 0.2313], ["O", "2i", 0.254, 0.8658, 0.7512], ["O", "2i", 0.368, 0.8756, 0.2518], ["H", "2i", 0.115, 0.4732, 0.7764]], "relaxed_in": "r²SCAN", "before_relaxation": {"source": "a calculated one from the Alexandria database", "space_group": "P-1", "cell": {"a": 5.086, "b": 5.26, "c": 5.465, "alpha": 62.56, "beta": 89.79, "gamma": 63.39}, "sites": [["Cr", "1a", 0, 0, 0], ["Pu", "1f", 0.5, 0, 0.5], ["O", "2i", 0.0934, 0.5315, 0.2325], ["O", "2i", 0.2548, 0.8814, 0.7451], ["O", "2i", 0.3629, 0.8883, 0.2561], ["H", "2i", 0.0948, 0.4771, 0.7724]]}}, "notes_on_the_results": {"notes": ["Through its 6 O, Cr shares corners with 6 Pu. Through its 6 O, Pu shares corners with 6 Cr.", "The formation energy is relative to antiferromagnetic bcc Cr, distorted δ-Pu (not its usual form, antiferromagnetic in r²SCAN, unlike the real metal), O₂ molecules and H₂ molecules.", "The band gap is indirect, from the zone-boundary point k = (0, 0.5, 0) to the zone-boundary point k = (0.5, 0.5, 0.5). Both edges of the gap belong to the majority spin. The least direct gap within one spin lies at the zone-boundary point k = (0.5, 0.5, 0.5). r²SCAN puts the filled 5f levels of plutonium too high and the empty ones too low, so the real gap may be much wider than r²SCAN's, as it was by 1.5 to 2 eV in our tests of three dioxides. Here k is in the reciprocal axes of the conventional cell.", "Spin–orbit coupling changes the gap by at most a third, and on average narrows the direct gaps by under a third of the least one, so the bands are taken not to be inverted by it."]}, "run_times": {"relaxation_and_ground_state": ["The learned potential PET-OMat, first guess at the structure, which DFT may not use (10 atoms): 9 s on 4 vCPUs (AMD EPYC).", "r²SCAN single point, 10 runs (10 atoms): from 19 s (5×5×5 k-mesh, light settings) to 68 s (90 k-points, spin-polarised) on 4 vCPUs (Intel Xeon), summing to 7.8 min.", "r²SCAN single point, 29 runs (spin-polarised): from 6 s (20 atoms, 72 k-points, light settings) to 1.8 min (40 atoms, 96 k-points) on 16 vCPUs, summing to 17 min.", "r²SCAN relaxation, 5 runs (spin-polarised): from 95 s (20 atoms, 96 k-points, 8 steps) to 4.7 min (40 atoms, 96 k-points, 5 steps) on 16 vCPUs (Intel Xeon), summing to 15 min.", "r²SCAN single point with band energies, 3 runs (10 atoms, 384 k-points, spin-polarised): from 30 s (bands at 66 k-points) to 55 s (bands at 15 k-points) on 16 vCPUs, summing to 1.9 min.", "r²SCAN single point with band energies (10 atoms, 5×5×5 k-mesh, bands at 17 k-points, spin-polarised): 57 s on 4 vCPUs (Intel Xeon).", "r²SCAN+SOC single point with band energies, 2 runs (10 atoms, 5×5×5 k-mesh): 76 s (bands at 17 k-points) and 3.5 min (with a search for the band edges over many further k-points) on 16 vCPUs (Intel Xeon).", "Together these used 11 vCPU-hours."]}}